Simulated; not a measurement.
{"fragment": "CHCHCHC", "formula": "C4H3", "face": "RuAl(110)", "about": "Part of a network of reactions for the thermal atomic layer deposition of RuAl on itself. The slab was cut from the crystal at rev-vdW-DF2's lattice (a = 2.993 Å), and is 6.3 Å thick, with its lowest 50% of atoms held and Al and Ru outermost. In rev-vdW-DF2 its surface energy is 42% above that of the lowest face that was tried, (100), at chemical potentials midway between those of the film's equilibria with its two neighbouring solids. In rev-vdW-DF2's tests of this slab with Cl, CO and an adatom, a finer k-mesh than the energies' moved an energy of adsorption by up to 0.007 eV (0.4%), a wider cell (where the site was the same) by 0.01 eV (0.6%), and more held layers by 0.05 eV (2.7%), where the percentages are of those energies' mean size. The clean slab has no moment in rev-vdW-DF2, but r²SCAN+rVV10 has a magnetic state that is 1 meV an atom lower, which isn't used.", "method": "Plane-wave PAW DFT. rev-vdW-DF2 made the structures and vibrations, from starts that learned potentials proposed, and r²SCAN+rVV10, optB88-vdW and RPBE are single points on those structures. optB88-vdW is close kin to rev-vdW-DF2, so their agreement shows little, and RPBE has no dispersion, so it binds large fragments too weakly. A star marks what is adsorbed. Each fragment is alone in its cell on a clean face, where a film that grows is crowded and rough. Energies are electronic, with no zero-point energy unless they say so. The slab is Al32Ru32, with its lowest 32 atoms held, in a cell of 1.01 nm² by 22.5 Å, with a dipole correction. Its k-mesh is 2×2 shifted for structures and 3×3 for energies, which are extrapolated from a Gaussian smearing of 0.2 eV. Each energy had a search for lower electronic states. rev-vdW-DF2's also tested for a magnet, and the other methods have spin only where it found one. Free molecules and solids were relaxed in rev-vdW-DF2 too, in cells and meshes of their own, and each method has one cutoff for them and the slab. Atoms count as bonded within 1.22 times the sum of their covalent radii plus 0.1 Å, and hollows of different stacking aren't told apart. Wavenumbers are with the slab held still, so by the reduced mass the stretch of a bond to one of its atoms is too low, by up to about half where that atom is much the lighter.", "search": "The learned potential PET-MAD relaxed 112 starts, which were made by docking it at random sites. It then tried 64 changes to the lowest. Another learned potential relaxed 144 more starts. DFT relaxed 5 of the proposed structures.", "known_errors": ["Against 9 binding energies of H, O and small molecules on Ru, Rh and Ir, derived from measurements, the mean absolute error was 0.33 eV (29% of the mean size) in rev-vdW-DF2, 0.49 (43%) in r²SCAN+rVV10, 0.33 (29%) in optB88-vdW and 0.29 (25%) in RPBE. In rev-vdW-DF2, all of them were too strong. RPBE's error is mostly that of NH₃ and two alkanes, which it binds too weakly or not at all. In rev-vdW-DF2, 7 differences between them of over 0.2 eV (0.61 on average) were 25% off, and 100% had the right sign. So rev-vdW-DF2 missed our pass mark (0.2 eV and 25%, with differences under 50% off and 85% right in sign). Trends between faces are barely tested. No measured case had a halogen, a precursor or a large ligand, or was on Mo or a compound.", "A random 75 early fragments were searched again, about three times as hard and from another seed. In rev-vdW-DF2 that found a state over 0.1 eV lower (3% of a mean formation energy) in 6 of them, by at most 0.8 eV. The larger ones among them had had about 50 to 65 starts on PET-MAD, where later ones have 112."], "first_starts_that_became_something_else_on_PET-MAD": {"CCHCHC* + H*": 2, "CHCHCCH*": 1, "CHCCHC* + H*": 1}, "formation_energy_eV": {"reaction": "4 CH4(g) → CHCHCHC* + 6.5 H2(g)", "rev-vdW-DF2": 3.97, "r²SCAN+rVV10": 4.36, "optB88-vdW": 4.04, "RPBE": 5.27, "range": "1.30 eV, 29% of their mean size (0.39 eV without RPBE)", "signs": "agree"}, "in_rev-vdW-DF2": {"bonded": "C to 1 Al and 2 Ru (×2)", "bonds_to_the_slab_Å": {"C1–Ru(s)": [1.95, 1.95], "C1–Al(s)": [2.17], "C6–Ru(s)": [2.19, 2.2], "C6–Al(s)": [2.22]}, "own_bonds_Å": {"C1–C2": 1.43, "C2–H3": 1.09, "C2–C4": 1.39, "C4–H5": 1.1, "C4–C6": 1.45, "C6–H7": 1.1}, "bader_charge_e": -1.3, "bader_charges_e": {"C1": -0.75, "C2": -0.04, "H3": 0.06, "C4": -0.02, "H5": 0.04, "C6": -0.63, "H7": 0.04}, "work_function_eV": {"clean": 4.91, "with_it": 4.58}, "d_band_centre_of_the_bonded_atoms_when_clean_eV": -0.83, "largest_move_of_a_slab_atom_Å": 0.17, "wavenumbers_cm-1": "115 168 268 334 385 392 430 486 513 674 692 876 967 1121 1140 1183 1353 1386 2892 3024 3048", "poses_and_their_eV_above_it_on_the_structures_mesh": [["C to 1 Al and 2 Ru (×2)", 0.0], ["C to 1 Al and 2 Ru (×2); H to 1 Ru", 0.08], ["C to 1 Al and 2 Ru (×2); C to 1 Al and 1 Ru; C to 1 Ru", 0.23], ["C to 1 Al and 2 Ru; C to 1 Ru; C to 1 Al and 1 Ru", 0.23], ["C to 2 Al and 2 Ru; C to 1 Ru (×2); C to 1 Al and 2 Ru", 0.24]], "structure_Å": "C1 0.00 0.00 1.23; C2 0.54 -0.39 2.49; H3 0.04 -0.04 3.40; C4 1.67 -1.19 2.60; H5 1.98 -1.42 3.63; C6 2.51 -1.77 1.57; H7 3.31 -2.34 2.07; Al(s) 1.37 -0.97 -0.15; Ru(s) 0.43 1.50 0.06; Ru(s) -1.27 -0.91 0.06; Ru(s) 2.17 -3.36 0.09; Ru(s) 3.89 -0.92 0.10"}, "run_times": ["a search for a fragment's poses with the learned potential PET-MAD (71 atoms): 437 s on 16 vCPUs (AMD EPYC).", "relaxations with a learned potential, and not DFT (71 atoms): 17 s on one shared H100.", "rev-vdW-DF2 relaxation of a slab, 6 runs (64 to 71 atoms): 22 to 122 s each on 16 vCPUs (AMD EPYC, Intel Xeon).", "rev-vdW-DF2 single point on a slab, with a search for lower electronic states, 3 runs (64 to 71 atoms): 40 to 566 s each on 16 vCPUs (AMD EPYC, Intel Xeon).", "r²SCAN+rVV10 single point on a slab, with a search for lower electronic states, 2 runs (64 to 71 atoms): 60 to 150 s each on 16 vCPUs (AMD EPYC).", "optB88-vdW single point on a slab, with a search for lower electronic states, 2 runs (64 to 71 atoms): 44 to 61 s each on 16 vCPUs (AMD EPYC, Intel Xeon).", "RPBE single point on a slab, with a search for lower electronic states, 2 runs (64 to 71 atoms): 22 to 64 s each on 16 vCPUs (Intel Xeon).", "rev-vdW-DF2 force constants of an adsorbate by finite differences in the DFT code, 2 runs (71 atoms): 473 to 554 s each on 16 vCPUs (AMD EPYC, Intel Xeon)."]}